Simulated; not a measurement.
{"formula": "CsGd2Ag3Se5", "space_group": "Cmcm", "property": "Bader charges", "method": {"name": "r²SCAN+rVV10, with Bader's analysis of the density", "program": "our DFT code", "known_error": "In our tests on over 100 crystals, our DFT code's and VASP's mean charges of an element differed by 0.01 e in the median, and by about 0.3 e at most, in perchlorates, where our DFT code's match a calculation with all the electrons."}, "notes": ["Sites are numbered by element in the order of the structure's list, and are given only where an element's atoms differ by 0.05 e or more.", "A Bader charge is not an oxidation state: in a salt it's usually smaller, and in an alloy it also counts how the atoms share the space.", "Our own script averages the atoms' charges, and gives any maximum of the density on a bond between two like atoms of a non-metal or metalloid to those atoms.", "The remaining notes are on the crystal's structure and ground state.", "The gap in r²SCAN+rVV10 is typically 20 to 30% too narrow, by our tests.", "r²SCAN+rVV10 can choose the wrong magnetic order, or give one to a crystal that really has none."], "structure": {"cell": {"a": 4.292, "b": 15.385, "c": 17.515}, "sites": [["Cs", "4c", 0, 0.0611, 0.25], ["Ag", "4c", 0, 0.3437, 0.25], ["Ag", "8f", 0, 0.4174, 0.5396], ["Gd", "8f", 0, 0.1929, 0.5952], ["Se", "4c", 0, 0.7468, 0.25], ["Se", "8f", 0, 0.1797, 0.07], ["Se", "8f", 0, 0.4326, 0.1171]], "relaxed_in": "r²SCAN+rVV10", "starting_structure": "a measured one from the Crystallography Open Database"}, "values": {"mean_charges_e": {"Cs": 0.79, "Ag": 0.25, "Gd": 1.85, "Se": -1.05}, "charges_of_unlike_sites_e": {"Ag1": 0.19, "Ag2": 0.28, "Se1": -1.0, "Se2": -1.1, "Se3": -1.02}, "mean_basin_volumes_Å3": {"Cs": 35.4, "Ag": 21.7, "Gd": 17.3, "Se": 30.8}}, "ground_state": {"method": "r²SCAN+rVV10", "program": "our DFT code", "energy_above_hull_meV_per_atom": 0, "magnetic_order": "antiferromagnetic"}, "run_times": {"this_property": ["Our DFT code, r²SCAN+rVV10 single point with Bader charges (44 atoms, 48 k-points, spin-polarised): 6.5 min on 16 vCPUs (AMD EPYC)."]}}